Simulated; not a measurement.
{"material": "amorphous Sn₇₆Ga₁₆Hf₈ oxide", "family": "amorphous oxide semiconductors", "design": {"base": "Sn", "second": "Hf", "second_percent": 8, "third": "Ga", "third_percent": 16, "fourth": null, "fourth_percent": 0}, "nominal_atomic_percent": {"Ga": 5.48, "Hf": 2.74, "O": 65.75, "Sn": 26.03}, "method": "One cell of this glass, which learned potentials quenched from the melt and DFT then relaxed. One cell's values scatter about the glass's. Springs kept the hot anions from pairing. So fast a quench leaves more disorder than a real glass has, and the composition may really crystallise or unmix. VASP then calculated the cells in r²SCAN+rVV10 at one k-point, without spin. A cell counts as relaxed if no force is over 0.15 eV/Å. A learned potential proposes how the ions follow a strain or a field, and directions in which it slides are pinned. That can leave one cell's modulus a fifth too high. The moduli are Voigt's averages, an upper bound. Neighbours are counted within 1.32 times the cation's usual distance to its three nearest anions, and their means are over the cations. The mean bond length averages each kind of bond's median. The formation energy is from the elements' crystals and molecules, whose runs had their own cutoff and k-meshes, with no correction. The electrons' responses are plain r²SCAN's. ε∞ is from our DFT code, by perturbation theory on a 3×3×3 mesh, with the cells as VASP had relaxed them. The ions' part of κ is VASP's, with Born charges from a finite field at one k-point. The spectrum is VASP's, of independent electrons on a 3×3×3 mesh, with the empty bands raised by HSE06's shift. Tauc's line is fitted where α is 30,000 to 200,000 per cm, and no gap is given where it ends well below the cells' lowest transitions. The index is at 633 nm, from our DFT code's ε∞, with that spectrum's dispersion.", "check_against_measurements": {"summary": "Against measurements on dense films and bulk glasses of oxides and oxynitrides, this method's mean error, and its root-mean-square error in a change, were: density 1% low and 5% (45 cases); Young's modulus 18% low and 21% (29 cases); index 1% high and 3% (34 cases); dielectric constant κ 3% low and 37% (76 cases); Tauc gap 13% low and 23% (31 cases, and 1 with no value). Over amorphous materials of all sorts, they were 1% high and 2% for 50 bond lengths, and 1% high and 13% for 53 coordination numbers. No formation energy or thermal conductivity was compared. Those cases had ε∞ from VASP's finite field at one k-point, so the index and κ with our DFT code's ε∞ haven't been compared with measurements.", "properties": {"density": {"bar": "met", "least_change_taken_as_resolved": "12%"}, "Young's modulus": {"bar": "missed, with an error in a change of 21% (23% among films), against a bar of 11% and 64% for predicting no change", "least_change_taken_as_resolved": "26%"}, "refractive index": {"bar": "missed, with an error in a change of 4.1% among films, against a bar of 3.5% and 19% for predicting no change", "least_change_taken_as_resolved": "7%"}, "dielectric constant κ": {"bar": "missed, with an error in a change of 37% (45% among films), against a bar of 15% and 90% for predicting no change", "least_change_taken_as_resolved": "57%"}, "mean bond length": {"bar": "missed, with an error in a change of 2.7% among films, against a bar of 2% and 22% for predicting no change", "least_change_taken_as_resolved": "4%"}, "mean coordination number": {"bar": "missed, with an error in a change of 13% (15% among films), against a bar of 10% and 69% for predicting no change", "least_change_taken_as_resolved": "17%"}}}, "atoms_in_the_cell": {"Ga": 6, "Hf": 3, "O": 67, "Sn": 26}, "density_g_per_cm3": 6.801, "youngs_modulus_gpa": 132.18, "mean_coordination": 5.886, "mean_bond_length_angstrom": 2.059, "formation_energy_ev_per_atom": -1.951, "static_dielectric_constant": 16.681, "refractive_index": 2.13, "bulk_modulus_gpa": 125.717, "shear_modulus_gpa": 49.888, "electronic_dielectric_constant": 4.332, "hse06_gap_between_levels_at_gamma_ev": 2.406, "failures": [], "structure_from_the_learned_potential": {"cubic_cell_side_angstrom": 10.79, "positions_angstrom": {"Ga": [[4.99, 6.585, 6.735], [0.759, 1.63, 2.014], [10.523, 5.421, 6.405], [9.548, 3.845, 2.243], [2.558, 7.172, 0.271], [10.761, 8.811, 5.398]], "Hf": [[4.226, 5.325, 2.978], [0.566, 7.217, 8.525], [8.616, 10.549, 7.405]], "O": [[1.447, 6.12, 9.955], [4.961, 8.746, 1.335], [10.629, 8.104, 3.713], [2.151, 2.636, 1.33], [5.062, 5.032, 7.787], [8.938, 2.116, 5.245], [7.727, 7.804, 3.387], [2.811, 3.548, 6.626], [7.006, 0.517, 5.999], [3.372, 7.189, 6.04], [4.221, 6.914, 9.936], [1.352, 9.153, 8.016], [9.236, 5.398, 3.262], [6.383, 4.978, 3.024], [8.989, 8.84, 8.462], [4.088, 0.074, 6.732], [8.394, 1.696, 8.007], [8.264, 3.884, 8.912], [4.544, 5.066, 5.251], [1.779, 9.349, 5.323], [10.064, 10.428, 5.904], [2.807, 4.038, 3.766], [4.855, 7.214, 3.421], [8.448, 3.938, 0.712], [10.067, 0.371, 9.207], [7.652, 8.981, 6.343], [6.228, 5.294, 0.168], [8.682, 5.325, 6.109], [5.189, 2.232, 7.942], [2.635, 8.995, 10.547], [10.56, 3.613, 7.045], [6.82, 3.41, 5.755], [0.357, 3.182, 9.701], [6.649, 6.676, 5.912], [10.285, 0.18, 3.115], [4.678, 3.529, 2.088], [9.48, 9.66, 1.214], [8.916, 6.755, 0.522], [1.164, 1.433, 6.399], [9.929, 1.802, 0.975], [7.08, 9.1, 0.035], [5.026, 9.443, 4.601], [6.667, 10.412, 8.371], [5.551, 2.927, 10.435], [2.915, 3.837, 9.471], [2.548, 9.349, 2.735], [5.158, 8.266, 7.713], [4.41, 0.819, 2.106], [7.061, 6.886, 8.933], [7.619, 1.241, 10.74], [1.796, 1.189, 3.643], [0.575, 5.219, 4.787], [1.056, 7.478, 1.536], [0.111, 8.498, 10.133], [7.116, 10.691, 3.062], [9.603, 6.222, 8.562], [10.202, 7.456, 6.49], [4.698, 10.503, 10.106], [3.173, 5.531, 1.112], [2.42, 6.531, 3.696], [0.268, 4.804, 1.55], [10.62, 2.778, 3.265], [2.077, 0.916, 8.719], [1.329, 0.038, 0.949], [1.391, 5.836, 7.222], [4.895, 2.121, 4.632], [7.643, 2.397, 2.659]], "Sn": [[2.225, 10.576, 6.899], [4.872, 3.346, 6.392], [7.566, 6.019, 4.213], [0.414, 6.221, 3.012], [5.91, 1.188, 9.431], [8.497, 0.55, 1.763], [6.927, 1.704, 4.458], [3.301, 8.309, 4.313], [10.763, 1.38, 4.761], [6.508, 3.59, 1.35], [2.481, 5.29, 5.499], [4.671, 4.834, 9.738], [0.515, 9.325, 2.214], [1.508, 2.829, 8.013], [8.18, 7.267, 7.271], [5.524, 8.504, 9.752], [1.679, 4.267, 0.228], [8.905, 8.517, 10.465], [3.446, 2.235, 3.097], [3.586, 10.188, 1.093], [6.138, 8.827, 2.958], [5.742, 9.831, 6.521], [8.505, 3.349, 6.868], [9.276, 2.21, 9.843], [1.018, 10.263, 9.756], [8.125, 5.514, 10.056]]}}, "structure_relaxed_by_dft": {"cubic_cell_side_angstrom": 10.767, "positions_angstrom": {"Ga": [[4.968, 6.581, 6.731], [0.762, 1.633, 2.008], [10.5, 5.408, 6.397], [9.512, 3.822, 2.251], [2.561, 7.16, 0.259], [10.733, 8.797, 5.39]], "Hf": [[4.215, 5.312, 2.97], [0.556, 7.201, 8.504], [8.607, 10.526, 7.408]], "O": [[1.43, 6.098, 9.937], [4.921, 8.72, 1.314], [10.602, 8.078, 3.706], [2.162, 2.624, 1.314], [5.052, 5.021, 7.774], [8.917, 2.115, 5.23], [7.715, 7.798, 3.379], [2.811, 3.531, 6.606], [7.002, 0.514, 5.991], [3.346, 7.179, 6.023], [4.208, 6.905, 9.9], [1.345, 9.127, 7.988], [9.211, 5.389, 3.257], [6.372, 4.977, 3.0], [8.988, 8.801, 8.445], [4.091, 0.09, 6.733], [8.37, 1.694, 7.994], [8.216, 3.881, 8.885], [4.536, 5.058, 5.229], [1.777, 9.336, 5.303], [10.04, 10.415, 5.907], [2.789, 4.02, 3.756], [4.856, 7.201, 3.405], [8.434, 3.925, 0.692], [10.031, 0.367, 9.183], [7.646, 8.96, 6.342], [6.215, 5.296, 0.174], [8.657, 5.312, 6.095], [5.23, 2.244, 7.915], [2.627, 8.986, 10.498], [10.535, 3.594, 7.031], [6.808, 3.421, 5.726], [0.344, 3.174, 9.678], [6.629, 6.666, 5.901], [10.243, 0.171, 3.123], [4.677, 3.507, 2.107], [9.465, 9.643, 1.206], [8.913, 6.729, 0.536], [1.172, 1.43, 6.383], [9.907, 1.802, 0.975], [7.065, 9.071, 0.078], [5.018, 9.428, 4.583], [6.659, 10.374, 8.372], [5.525, 2.925, 10.419], [2.899, 3.819, 9.433], [2.538, 9.335, 2.721], [5.133, 8.26, 7.696], [4.411, 0.803, 2.111], [7.037, 6.895, 8.93], [7.598, 1.237, 10.72], [1.795, 1.166, 3.637], [0.573, 5.222, 4.776], [1.06, 7.462, 1.528], [0.118, 8.473, 10.118], [7.094, 10.674, 3.051], [9.571, 6.19, 8.55], [10.186, 7.431, 6.482], [4.679, 10.492, 10.08], [3.192, 5.497, 1.086], [2.427, 6.508, 3.664], [0.269, 4.779, 1.551], [10.614, 2.78, 3.275], [2.07, 0.918, 8.707], [1.32, 0.039, 0.943], [1.398, 5.807, 7.225], [4.892, 2.1, 4.627], [7.65, 2.411, 2.659]], "Sn": [[2.228, 10.551, 6.887], [4.865, 3.343, 6.368], [7.543, 6.01, 4.202], [0.411, 6.202, 2.996], [5.898, 1.188, 9.412], [8.479, 0.547, 1.755], [6.924, 1.701, 4.451], [3.295, 8.295, 4.294], [10.74, 1.376, 4.754], [6.494, 3.589, 1.346], [2.475, 5.271, 5.486], [4.65, 4.829, 9.725], [0.508, 9.304, 2.211], [1.506, 2.83, 7.995], [8.156, 7.243, 7.258], [5.517, 8.501, 9.732], [1.669, 4.252, 0.221], [8.889, 8.488, 10.45], [3.44, 2.218, 3.101], [3.561, 10.18, 1.079], [6.123, 8.808, 2.92], [5.736, 9.808, 6.499], [8.478, 3.344, 6.854], [9.247, 2.22, 9.826], [1.008, 10.24, 9.73], [8.105, 5.506, 10.036]]}}, "run_times": ["r²SCAN response to a field in our DFT code, 4 runs (97 to 102 atoms): 33 to 37 s each on one H100."]}